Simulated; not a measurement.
{"material": "amorphous Ho₂O₃ on GaN", "family": "amorphous insulators on GaN and silicon carbide", "design": {"channel": "GaN", "host": "Ho", "guest": null, "share": 0.1, "nitrogen": 0}, "what": "one periodic stack of amorphous Ho₂O₃ and GaN(0001), with two interfaces", "formula": "Ga120Ho40H18N120O69", "method": "Quenched from the melt with the learned potential PET-MAD, and partly relaxed in r²SCAN (our DFT code) with the channel's inner planes held. The barriers use this stack's line-up, HSE06 edges for the channel, and dielectric-dependent PBE0 edges for the vibrating glass. The channel is two mirrored halves, whose backs are capped with hydrogen and face each other across a gap.", "check_against_measurements": {"summary": "Barriers for holes were compared with 18 photoemission values from three groups, mostly of simple oxides on GaN. A change of insulator within one group's values was 0.63 eV off, against 1.03 eV for predicting no change, but among the metal oxides alone it was hardly better than predicting no change. Barriers for electrons failed the same check (1.6 eV off, no better than no change), and oxynitrides, the interface's own dipole and the other properties are unchecked.", "properties": {"barrier for holes": {"bar": "missed, with an error in a change of 0.63 eV, where 0.5 was allowed and predicting no change gives 1.03", "least_change_taken_as_resolved": "0.65 eV"}}, "failed": {"barrier for electrons": "an error in a change of 1.63 eV, against a bar of 0.50 and 1.60 for predicting no change"}}, "known_limit": "Against 12 measured cases on GaN and SiC, ten of this method's conduction edges were within about 0.8 eV, as often high as low. MgO's was about 3 eV too low, and that of an oxide of Al and Ti 1.5 eV too high. So a change in the barrier for electrons between insulators was no better than predicting none. Where our DFT code holds a lanthanide's 4f shell in the core, it uses pslibrary's PAW files with an added f projector. That projector was set by agreement with VASP, so a repeat in VASP isn't wholly independent.", "caveats": ["The learned potential treated Ho as Y. DFT has Ho with its 4f shell in the core, so the edges leave out any 4f levels.", "By our own rule, a cell is partly crystallised if its cations' strongest Bragg peak is over half a perfect crystal's. Glassy ones have 0.15 to 0.4 of it, and some lie between.", "The hybrid's gaps of these glasses can miss those of real films by about 2 eV either way. Silica's is 9.9 eV against a measured 8.9 (Afanas'ev and Stesmans, 2000), and MgO's barriers on GaN are 2.3 eV for holes and 0.1 for electrons, against a measured 1.2 and 2.8 (Supardan and colleagues, 2019)."], "quench_ps": 13.8, "partly_crystallised": false, "strongest_bragg_peak_of_the_cations": 0.238, "barriers_ev": {"electrons": 0.866, "holes": 1.224}, "r2scan_gap_at_one_k_point_ev": 2.361, "largest_force_left_ev_angstrom": 0.165, "structure_from_learned_potential": {"lattice_angstrom": [[9.567, 5.524, 0.0], [-9.567, 5.524, 0.0], [0.0, 0.0, 45.845]], "sites_fractional": [["Ga", 0.0037, 0.5026, 0.6122], ["Ga", 0.1692, 0.8364, 0.6127], ["Ga", 0.9956, 0.0064, 0.611], ["Ga", 0.1722, 0.3355, 0.6096], ["Ga", 0.335, 0.6755, 0.6144], ["Ga", 0.3293, 0.1623, 0.6133], ["Ga", 0.5019, 0.5034, 0.6116], ["Ga", 0.6664, 0.8325, 0.6118], ["Ga", 0.5088, 0.0085, 0.6115], ["Ga", 0.6657, 0.3374, 0.6103], ["Ga", 0.8443, 0.6743, 0.614], ["Ga", 0.8342, 0.1724, 0.6125], ["N", 0.1682, 0.6699, 0.5985], ["N", 0.3368, 0.0012, 0.5985], ["N", 0.1669, 0.1661, 0.5971], ["N", 0.3375, 0.5093, 0.5985], ["N", 0.5016, 0.837, 0.5983], ["N", 0.4943, 0.3325, 0.5982], ["N", 0.6732, 0.6675, 0.5987], ["N", 0.8286, 0.0034, 0.5976], ["N", 0.6716, 0.1742, 0.597], ["N", 0.8378, 0.5051, 0.5986], ["N", 0.0039, 0.8406, 0.5987], ["N", 0.0028, 0.3359, 0.5981], ["Ga", 0.1674, 0.6672, 0.5558], ["Ga", 0.3337, 0.0003, 0.5557], ["Ga", 0.1671, 0.1662, 0.555], ["Ga", 0.3345, 0.5024, 0.5556], ["Ga", 0.4998, 0.8335, 0.5557], ["Ga", 0.4985, 0.3327, 0.5555], ["Ga", 0.6682, 0.6669, 0.5558], ["Ga", 0.8324, 0.0005, 0.5553], ["Ga", 0.6675, 0.1673, 0.555], ["Ga", 0.8345, 0.5014, 0.5557], ["Ga", 0.0004, 0.834, 0.5558], ["Ga", 0.9997, 0.3333, 0.5554], ["N", 0.0, 0.5, 0.5414], ["N", 0.1667, 0.8333, 0.5414], ["N", 0.0, 0.0, 0.5414], ["N", 0.1667, 0.3333, 0.5414], ["N", 0.3333, 0.6667, 0.5414], ["N", 0.3333, 0.1667, 0.5414], ["N", 0.5, 0.5, 0.5414], ["N", 0.6667, 0.8333, 0.5414], ["N", 0.5, 0.0, 0.5414], ["N", 0.6667, 0.3333, 0.5414], ["N", 0.8333, 0.6667, 0.5414], ["N", 0.8333, 0.1667, 0.5414], ["Ga", 0.0, 0.5, 0.4987], ["Ga", 0.1667, 0.8333, 0.4987], ["Ga", 0.0, 0.0, 0.4987], ["Ga", 0.1667, 0.3333, 0.4987], ["Ga", 0.3333, 0.6667, 0.4987], ["Ga", 0.3333, 0.1667, 0.4987], ["Ga", 0.5, 0.5, 0.4987], ["Ga", 0.6667, 0.8333, 0.4987], ["Ga", 0.5, 0.0, 0.4987], ["Ga", 0.6667, 0.3333, 0.4987], ["Ga", 0.8333, 0.6667, 0.4987], ["Ga", 0.8333, 0.1667, 0.4987], ["N", 0.1667, 0.6667, 0.4847], ["N", 0.3333, 1.0, 0.4847], ["N", 0.1667, 0.1667, 0.4847], ["N", 0.3333, 0.5, 0.4847], ["N", 0.5, 0.8333, 0.4847], ["N", 0.5, 0.3333, 0.4847], ["N", 0.6667, 0.6667, 0.4847], ["N", 0.8333, 1.0, 0.4847], ["N", 0.6667, 0.1667, 0.4847], ["N", 0.8333, 0.5, 0.4847], ["N", 0.0, 0.8333, 0.4847], ["N", 1.0, 0.3333, 0.4847], ["Ga", 0.1667, 0.6667, 0.4421], ["Ga", 0.3333, 1.0, 0.4421], ["Ga", 0.1667, 0.1667, 0.4421], ["Ga", 0.3333, 0.5, 0.4421], ["Ga", 0.5, 0.8333, 0.4421], ["Ga", 0.5, 0.3333, 0.4421], ["Ga", 0.6667, 0.6667, 0.4421], ["Ga", 0.8333, 1.0, 0.4421], ["Ga", 0.6667, 0.1667, 0.4421], ["Ga", 0.8333, 0.5, 0.4421], ["Ga", 0.0, 0.8333, 0.4421], ["Ga", 1.0, 0.3333, 0.4421], ["N", 0.0, 0.5, 0.4281], ["N", 0.1667, 0.8333, 0.4281], ["N", 0.0, 0.0, 0.4281], ["N", 0.1667, 0.3333, 0.4281], ["N", 0.3333, 0.6667, 0.4281], ["N", 0.3333, 0.1667, 0.4281], ["N", 0.5, 0.5, 0.4281], ["N", 0.6667, 0.8333, 0.4281], ["N", 0.5, 0.0, 0.4281], ["N", 0.6667, 0.3333, 0.4281], ["N", 0.8333, 0.6667, 0.4281], ["N", 0.8333, 0.1667, 0.4281], ["Ga", 0.0, 0.5, 0.3854], ["Ga", 0.1667, 0.8333, 0.3854], ["Ga", 0.0, 0.0, 0.3854], ["Ga", 0.1667, 0.3333, 0.3854], ["Ga", 0.3333, 0.6667, 0.3854], ["Ga", 0.3333, 0.1667, 0.3854], ["Ga", 0.5, 0.5, 0.3854], ["Ga", 0.6667, 0.8333, 0.3854], ["Ga", 0.5, 0.0, 0.3854], ["Ga", 0.6667, 0.3333, 0.3854], ["Ga", 0.8333, 0.6667, 0.3854], ["Ga", 0.8333, 0.1667, 0.3854], ["N", 0.1667, 0.6667, 0.3714], ["N", 0.3333, 1.0, 0.3714], ["N", 0.1667, 0.1667, 0.3714], ["N", 0.3333, 0.5, 0.3714], ["N", 0.5, 0.8333, 0.3714], ["N", 0.5, 0.3333, 0.3714], ["N", 0.6667, 0.6667, 0.3714], ["N", 0.8333, 1.0, 0.3714], ["N", 0.6667, 0.1667, 0.3714], ["N", 0.8333, 0.5, 0.3714], ["N", 0.0, 0.8333, 0.3714], ["N", 1.0, 0.3333, 0.3714], ["H", 0.3333, 1.0, 0.3492], ["H", 0.1667, 0.1667, 0.3492], ["H", 0.3333, 0.5, 0.3492], ["H", 0.5, 0.8333, 0.3492], ["H", 0.6667, 0.6667, 0.3492], ["H", 0.6667, 0.1667, 0.3492], ["H", 0.8333, 0.5, 0.3492], ["H", 0.0, 0.8333, 0.3492], ["H", 1.0, 0.3333, 0.3492], ["Ga", 0.0084, 0.4938, 0.9989], ["Ga", 0.1587, 0.8254, 0.9989], ["Ga", 0.0034, 0.0009, 0.9999], ["Ga", 0.161, 0.3269, 0.0102], ["Ga", 0.339, 0.6644, 0.9978], ["Ga", 0.3413, 0.1638, 0.001], ["Ga", 0.494, 0.4901, 0.0001], ["Ga", 0.6695, 0.8334, 0.9982], ["Ga", 0.4832, 0.9829, 0.001], ["Ga", 0.6705, 0.3308, 0.9975], ["Ga", 0.8269, 0.6643, 0.9988], ["Ga", 0.823, 0.1542, 0.9995], ["N", 0.1707, 0.664, 0.0128], ["N", 0.3224, 0.9908, 0.0153], ["N", 0.1727, 0.165, 0.0151], ["N", 0.3299, 0.4951, 0.0148], ["N", 0.5022, 0.8257, 0.0146], ["N", 0.5063, 0.3323, 0.0142], ["N", 0.6579, 0.6611, 0.0136], ["N", 0.8346, 0.9958, 0.0139], ["N", 0.6567, 0.1576, 0.0128], ["N", 0.8393, 0.4988, 0.0119], ["N", 0.9954, 0.8303, 0.0136], ["N", 0.9901, 0.321, 0.0156], ["Ga", 0.1679, 0.667, 0.0558], ["Ga", 0.3317, 0.9981, 0.0571], ["Ga", 0.1675, 0.1638, 0.058], ["Ga", 0.3358, 0.5025, 0.0576], ["Ga", 0.5009, 0.8322, 0.0565], ["Ga", 0.5017, 0.3335, 0.0565], ["Ga", 0.6659, 0.6668, 0.0561], ["Ga", 0.833, 0.999, 0.0564], ["Ga", 0.6647, 0.1658, 0.0558], ["Ga", 0.834, 0.5002, 0.0553], ["Ga", 0.9995, 0.8326, 0.0561], ["Ga", 0.9961, 0.3321, 0.0581], ["N", 0.0, 0.5, 0.0706], ["N", 0.1667, 0.8333, 0.0706], ["N", 0.0, 0.0, 0.0706], ["N", 0.1667, 0.3333, 0.0706], ["N", 0.3333, 0.6667, 0.0706], ["N", 0.3333, 0.1667, 0.0706], ["N", 0.5, 0.5, 0.0706], ["N", 0.6667, 0.8333, 0.0706], ["N", 0.5, 0.0, 0.0706], ["N", 0.6667, 0.3333, 0.0706], ["N", 0.8333, 0.6667, 0.0706], ["N", 0.8333, 0.1667, 0.0706], ["Ga", 0.0, 0.5, 0.1133], ["Ga", 0.1667, 0.8333, 0.1133], ["Ga", 0.0, 0.0, 0.1133], ["Ga", 0.1667, 0.3333, 0.1133], ["Ga", 0.3333, 0.6667, 0.1133], ["Ga", 0.3333, 0.1667, 0.1133], ["Ga", 0.5, 0.5, 0.1133], ["Ga", 0.6667, 0.8333, 0.1133], ["Ga", 0.5, 0.0, 0.1133], ["Ga", 0.6667, 0.3333, 0.1133], ["Ga", 0.8333, 0.6667, 0.1133], ["Ga", 0.8333, 0.1667, 0.1133], ["N", 0.1667, 0.6667, 0.1273], ["N", 0.3333, 1.0, 0.1273], ["N", 0.1667, 0.1667, 0.1273], ["N", 0.3333, 0.5, 0.1273], ["N", 0.5, 0.8333, 0.1273], ["N", 0.5, 0.3333, 0.1273], ["N", 0.6667, 0.6667, 0.1273], ["N", 0.8333, 1.0, 0.1273], ["N", 0.6667, 0.1667, 0.1273], ["N", 0.8333, 0.5, 0.1273], ["N", 0.0, 0.8333, 0.1273], ["N", 1.0, 0.3333, 0.1273], ["Ga", 0.1667, 0.6667, 0.17], ["Ga", 0.3333, 1.0, 0.17], ["Ga", 0.1667, 0.1667, 0.17], ["Ga", 0.3333, 0.5, 0.17], ["Ga", 0.5, 0.8333, 0.17], ["Ga", 0.5, 0.3333, 0.17], ["Ga", 0.6667, 0.6667, 0.17], ["Ga", 0.8333, 1.0, 0.17], ["Ga", 0.6667, 0.1667, 0.17], ["Ga", 0.8333, 0.5, 0.17], ["Ga", 0.0, 0.8333, 0.17], ["Ga", 1.0, 0.3333, 0.17], ["N", 0.0, 0.5, 0.1839], ["N", 0.1667, 0.8333, 0.1839], ["N", 0.0, 0.0, 0.1839], ["N", 0.1667, 0.3333, 0.1839], ["N", 0.3333, 0.6667, 0.1839], ["N", 0.3333, 0.1667, 0.1839], ["N", 0.5, 0.5, 0.1839], ["N", 0.6667, 0.8333, 0.1839], ["N", 0.5, 0.0, 0.1839], ["N", 0.6667, 0.3333, 0.1839], ["N", 0.8333, 0.6667, 0.1839], ["N", 0.8333, 0.1667, 0.1839], ["Ga", 0.0, 0.5, 0.2266], ["Ga", 0.1667, 0.8333, 0.2266], ["Ga", 0.0, 0.0, 0.2266], ["Ga", 0.1667, 0.3333, 0.2266], ["Ga", 0.3333, 0.6667, 0.2266], ["Ga", 0.3333, 0.1667, 0.2266], ["Ga", 0.5, 0.5, 0.2266], ["Ga", 0.6667, 0.8333, 0.2266], ["Ga", 0.5, 0.0, 0.2266], ["Ga", 0.6667, 0.3333, 0.2266], ["Ga", 0.8333, 0.6667, 0.2266], ["Ga", 0.8333, 0.1667, 0.2266], ["N", 0.1667, 0.6667, 0.2406], ["N", 0.3333, 1.0, 0.2406], ["N", 0.1667, 0.1667, 0.2406], ["N", 0.3333, 0.5, 0.2406], ["N", 0.5, 0.8333, 0.2406], ["N", 0.5, 0.3333, 0.2406], ["N", 0.6667, 0.6667, 0.2406], ["N", 0.8333, 1.0, 0.2406], ["N", 0.6667, 0.1667, 0.2406], ["N", 0.8333, 0.5, 0.2406], ["N", 0.0, 0.8333, 0.2406], ["N", 1.0, 0.3333, 0.2406], ["H", 0.3333, 1.0, 0.2628], ["H", 0.1667, 0.1667, 0.2628], ["H", 0.3333, 0.5, 0.2628], ["H", 0.5, 0.8333, 0.2628], ["H", 0.6667, 0.6667, 0.2628], ["H", 0.6667, 0.1667, 0.2628], ["H", 0.8333, 0.5, 0.2628], ["H", 0.0, 0.8333, 0.2628], ["H", 1.0, 0.3333, 0.2628], ["Ho", 0.3754, 0.9, 0.6785], ["O", 0.8535, 0.1727, 0.8209], ["O", 0.3443, 0.6253, 0.9581], ["O", 0.2643, 0.7084, 0.8538], ["O", 0.6043, 0.6012, 0.77], ["O", 0.4519, 0.4538, 0.9601], ["O", 0.1899, 0.1663, 0.7083], ["Ho", 0.1047, 0.3565, 0.81], ["Ho", 0.0502, 0.3502, 0.676], ["Ho", 0.2664, 0.5453, 0.7472], ["Ho", 0.6751, 0.4791, 0.8641], ["O", 0.8885, 0.2108, 0.7106], ["Ho", 0.69, 0.5243, 0.6764], ["O", 0.3346, 0.9353, 0.911], ["O", 0.9744, 0.4888, 0.8099], ["O", 0.9101, 0.6707, 0.8609], ["O", 0.9655, 0.0111, 0.6507], ["Ho", 0.3555, 0.1373, 0.7343], ["O", 0.2951, 0.4806, 0.7032], ["Ho", 0.8929, 0.0251, 0.928], ["Ho", 0.9899, 0.906, 0.8619], ["O", 0.484, 0.5045, 0.8513], ["O", 0.6589, 0.8145, 0.6517], ["O", 0.4927, 0.2784, 0.8822], ["Ho", 0.0278, 0.1233, 0.7403], ["O", 0.7885, 0.6767, 0.9609], ["O", 0.5034, 0.0761, 0.7117], ["Ho", 0.6355, 0.4419, 0.7475], ["O", 0.3453, 0.7085, 0.6548], ["O", 0.025, 0.5751, 0.9103], ["O", 0.3443, 0.505, 0.9024], ["O", 0.0532, 0.4601, 0.9619], ["O", 0.5044, 0.5069, 0.6527], ["O", 0.1699, 0.8349, 0.6535], ["O", 0.6893, 0.4716, 0.8156], ["O", 0.7253, 0.3093, 0.7646], ["O", 0.5261, 0.798, 0.9054], ["Ho", 0.5579, 0.6542, 0.9346], ["Ho", 0.1506, 0.8033, 0.7539], ["Ho", 0.7581, 0.3127, 0.8122], ["O", 0.097, 0.3782, 0.8576], ["O", 0.513, 0.3341, 0.7079], ["Ho", 0.5085, 0.3275, 0.9317], ["O", 0.1902, 0.8806, 0.7089], ["Ho", 0.1044, 0.9811, 0.6774], ["O", 0.5409, 0.8177, 0.8283], ["O", 0.5546, 0.8622, 0.7056], ["O", 0.8695, 0.0038, 0.875], ["O", 0.8834, 0.8537, 0.8183], ["Ho", 0.038, 0.555, 0.8607], ["Ho", 0.3446, 0.325, 0.6783], ["O", 0.4376, 0.2917, 0.7715], ["Ho", 0.8667, 0.3318, 0.9336], ["Ho", 0.7515, 0.9433, 0.8133], ["O", 0.8162, 0.4526, 0.7042], ["Ho", 0.295, 0.3072, 0.8697], ["O", 0.3488, 0.7625, 0.7604], ["O", 0.9889, 0.8909, 0.9109], ["O", 0.0038, 0.2511, 0.9155], ["O", 0.0426, 0.0515, 0.9613], ["Ho", 0.4601, 0.4634, 0.8031], ["O", 0.1158, 0.7985, 0.9583], ["O", 0.8011, 0.1389, 0.9596], ["Ho", 0.9038, 0.6714, 0.806], ["O", 0.2513, 0.2689, 0.8201], ["Ho", 0.7923, 0.9882, 0.6781], ["O", 0.668, 0.5531, 0.9094], ["Ho", 0.4876, 0.6682, 0.6812], ["O", 0.9097, 0.9411, 0.7113], ["O", 0.6547, 0.3461, 0.6499], ["O", 0.1421, 0.8159, 0.8031], ["Ho", 0.8973, 0.6748, 0.9235], ["O", 0.4391, 0.037, 0.8255], ["Ho", 0.2374, 0.7232, 0.9345], ["O", 0.6909, 0.3426, 0.9568], ["O", 0.1404, 0.0356, 0.7631], ["O", 0.2987, 0.1355, 0.6536], ["O", 0.0238, 0.5026, 0.6531], ["O", 0.8059, 0.3661, 0.8611], ["Ho", 0.0287, 0.6496, 0.6834], ["O", 0.8392, 0.1888, 0.6538], ["Ho", 0.199, 0.0154, 0.9347], ["Ho", 0.674, 0.2196, 0.6812], ["O", 0.218, 0.0583, 0.8582], ["O", 0.4135, 0.9019, 0.9653], ["O", 0.5376, 0.0407, 0.6514], ["O", 0.9009, 0.6858, 0.7579], ["O", 0.3751, 0.155, 0.9624], ["Ho", 0.41, 0.0589, 0.8707], ["O", 0.6461, 0.6354, 0.7099], ["O", 0.7342, 0.9497, 0.7654], ["O", 0.8784, 0.6797, 0.6553], ["O", 0.3697, 0.0001, 0.7667], ["O", 0.0993, 0.5849, 0.7268], ["Ho", 0.3465, 0.8115, 0.8107], ["O", 0.3023, 0.5309, 0.7952], ["O", 0.2657, 0.23, 0.9167], ["O", 0.072, 0.3319, 0.7602], ["Ho", 0.9131, 0.3829, 0.7403], ["Ho", 0.5397, 0.9582, 0.7464], ["Ho", 0.8814, 0.2047, 0.8703], ["O", 0.7101, 0.1488, 0.9042], ["Ho", 0.7624, 0.777, 0.7443], ["O", 0.1851, 0.3259, 0.6493], ["Ho", 0.576, 0.9783, 0.933], ["Ho", 0.4361, 0.6739, 0.866], ["O", 0.6771, 0.8598, 0.9569], ["Ho", 0.2747, 0.08, 0.8029], ["Ho", 0.2155, 0.3857, 0.9371]]}, "structure_after_r2scan": {"lattice_angstrom": [[9.567, 5.524, 0.0], [-9.567, 5.524, 0.0], [0.0, 0.0, 45.845]], "sites_fractional": [["Ga", 0.0033, 0.5021, 0.6123], ["Ga", 0.1698, 0.8351, 0.6127], ["Ga", 0.9986, 0.0041, 0.6101], ["Ga", 0.1707, 0.3336, 0.6106], ["Ga", 0.3345, 0.673, 0.6142], ["Ga", 0.33, 0.162, 0.6125], ["Ga", 0.5023, 0.5044, 0.6117], ["Ga", 0.6663, 0.8356, 0.614], ["Ga", 0.5056, 0.0062, 0.6123], ["Ga", 0.6652, 0.3375, 0.6104], ["Ga", 0.8434, 0.673, 0.6138], ["Ga", 0.8336, 0.1731, 0.6123], ["N", 0.1685, 0.6691, 0.5984], ["N", 0.3363, 0.0003, 0.5982], ["N", 0.1677, 0.1666, 0.5969], ["N", 0.3366, 0.5071, 0.5986], ["N", 0.502, 0.8367, 0.5988], ["N", 0.495, 0.3338, 0.5981], ["N", 0.6733, 0.6711, 0.5996], ["N", 0.8299, 0.0031, 0.5983], ["N", 0.6687, 0.1724, 0.5975], ["N", 0.8368, 0.504, 0.5985], ["N", 0.0043, 0.8381, 0.5983], ["N", 0.003, 0.3357, 0.5982], ["Ga", 0.1675, 0.6672, 0.5558], ["Ga", 0.3337, 0.9999, 0.5557], ["Ga", 0.1672, 0.1667, 0.5549], ["Ga", 0.3341, 0.5019, 0.5558], ["Ga", 0.5001, 0.8336, 0.5561], ["Ga", 0.4986, 0.333, 0.5555], ["Ga", 0.6683, 0.6679, 0.5562], ["Ga", 0.832, 0.0002, 0.5557], ["Ga", 0.6668, 0.167, 0.5552], ["Ga", 0.8343, 0.5011, 0.5557], ["Ga", 0.0007, 0.8335, 0.5556], ["Ga", 0.0001, 0.3336, 0.5556], ["N", 0.0, 0.5, 0.5414], ["N", 0.1667, 0.8333, 0.5414], ["N", 0.0, 0.0, 0.5414], ["N", 0.1667, 0.3333, 0.5414], ["N", 0.3333, 0.6667, 0.5414], ["N", 0.3333, 0.1667, 0.5414], ["N", 0.5, 0.5, 0.5414], ["N", 0.6667, 0.8333, 0.5414], ["N", 0.5, 0.0, 0.5414], ["N", 0.6667, 0.3333, 0.5414], ["N", 0.8333, 0.6667, 0.5414], ["N", 0.8333, 0.1667, 0.5414], ["Ga", 0.0, 0.5, 0.4987], ["Ga", 0.1667, 0.8333, 0.4987], ["Ga", 0.0, 0.0, 0.4987], ["Ga", 0.1667, 0.3333, 0.4987], ["Ga", 0.3333, 0.6667, 0.4987], ["Ga", 0.3333, 0.1667, 0.4987], ["Ga", 0.5, 0.5, 0.4987], ["Ga", 0.6667, 0.8333, 0.4987], ["Ga", 0.5, 0.0, 0.4987], ["Ga", 0.6667, 0.3333, 0.4987], ["Ga", 0.8333, 0.6667, 0.4987], ["Ga", 0.8333, 0.1667, 0.4987], ["N", 0.1667, 0.6667, 0.4847], ["N", 0.3333, 1.0, 0.4847], ["N", 0.1667, 0.1667, 0.4847], ["N", 0.3333, 0.5, 0.4847], ["N", 0.5, 0.8333, 0.4847], ["N", 0.5, 0.3333, 0.4847], ["N", 0.6667, 0.6667, 0.4847], ["N", 0.8333, 1.0, 0.4847], ["N", 0.6667, 0.1667, 0.4847], ["N", 0.8333, 0.5, 0.4847], ["N", 0.0, 0.8333, 0.4847], ["N", 1.0, 0.3333, 0.4847], ["Ga", 0.1667, 0.6667, 0.4421], ["Ga", 0.3333, 1.0, 0.4421], ["Ga", 0.1667, 0.1667, 0.4421], ["Ga", 0.3333, 0.5, 0.4421], ["Ga", 0.5, 0.8333, 0.4421], ["Ga", 0.5, 0.3333, 0.4421], ["Ga", 0.6667, 0.6667, 0.4421], ["Ga", 0.8333, 1.0, 0.4421], ["Ga", 0.6667, 0.1667, 0.4421], ["Ga", 0.8333, 0.5, 0.4421], ["Ga", 0.0, 0.8333, 0.4421], ["Ga", 1.0, 0.3333, 0.4421], ["N", 0.0, 0.5, 0.4281], ["N", 0.1667, 0.8333, 0.4281], ["N", 0.0, 0.0, 0.4281], ["N", 0.1667, 0.3333, 0.4281], ["N", 0.3333, 0.6667, 0.4281], ["N", 0.3333, 0.1667, 0.4281], ["N", 0.5, 0.5, 0.4281], ["N", 0.6667, 0.8333, 0.4281], ["N", 0.5, 0.0, 0.4281], ["N", 0.6667, 0.3333, 0.4281], ["N", 0.8333, 0.6667, 0.4281], ["N", 0.8333, 0.1667, 0.4281], ["Ga", 0.0, 0.5, 0.3854], ["Ga", 0.1667, 0.8333, 0.3854], ["Ga", 0.0, 0.0, 0.3854], ["Ga", 0.1667, 0.3333, 0.3854], ["Ga", 0.3333, 0.6667, 0.3854], ["Ga", 0.3333, 0.1667, 0.3854], ["Ga", 0.5, 0.5, 0.3854], ["Ga", 0.6667, 0.8333, 0.3854], ["Ga", 0.5, 0.0, 0.3854], ["Ga", 0.6667, 0.3333, 0.3854], ["Ga", 0.8333, 0.6667, 0.3854], ["Ga", 0.8333, 0.1667, 0.3854], ["N", 0.1667, 0.6667, 0.3714], ["N", 0.3333, 1.0, 0.3714], ["N", 0.1667, 0.1667, 0.3714], ["N", 0.3333, 0.5, 0.3714], ["N", 0.5, 0.8333, 0.3714], ["N", 0.5, 0.3333, 0.3714], ["N", 0.6667, 0.6667, 0.3714], ["N", 0.8333, 1.0, 0.3714], ["N", 0.6667, 0.1667, 0.3714], ["N", 0.8333, 0.5, 0.3714], ["N", 0.0, 0.8333, 0.3714], ["N", 1.0, 0.3333, 0.3714], ["H", 0.3333, 1.0, 0.3492], ["H", 0.1667, 0.1667, 0.3492], ["H", 0.3333, 0.5, 0.3492], ["H", 0.5, 0.8333, 0.3492], ["H", 0.6667, 0.6667, 0.3492], ["H", 0.6667, 0.1667, 0.3492], ["H", 0.8333, 0.5, 0.3492], ["H", 0.0, 0.8333, 0.3492], ["H", 1.0, 0.3333, 0.3492], ["Ga", 0.0088, 0.495, 0.999], ["Ga", 0.1594, 0.8299, 0.9984], ["Ga", 0.0034, 0.0039, 0.9997], ["Ga", 0.1607, 0.3282, 0.0094], ["Ga", 0.3364, 0.6655, 0.9974], ["Ga", 0.342, 0.168, 0.001], ["Ga", 0.4954, 0.4952, 0.9996], ["Ga", 0.6704, 0.8366, 0.9973], ["Ga", 0.4852, 0.9881, 0.0001], ["Ga", 0.6703, 0.3335, 0.9969], ["Ga", 0.8297, 0.6663, 0.9988], ["Ga", 0.8252, 0.1587, 0.999], ["N", 0.1702, 0.6673, 0.0125], ["N", 0.3245, 0.9943, 0.0148], ["N", 0.1728, 0.1669, 0.0152], ["N", 0.3298, 0.4975, 0.0142], ["N", 0.5016, 0.8287, 0.0135], ["N", 0.5075, 0.3369, 0.0139], ["N", 0.6601, 0.6653, 0.013], ["N", 0.8342, 0.9985, 0.0135], ["N", 0.6582, 0.1609, 0.0124], ["N", 0.8396, 0.4997, 0.0119], ["N", 0.9968, 0.8338, 0.0136], ["N", 0.9909, 0.3229, 0.0158], ["Ga", 0.1677, 0.6675, 0.0556], ["Ga", 0.3319, 0.9985, 0.0567], ["Ga", 0.1675, 0.1643, 0.0578], ["Ga", 0.3355, 0.5026, 0.0573], ["Ga", 0.5009, 0.8327, 0.0559], ["Ga", 0.5021, 0.3344, 0.0563], ["Ga", 0.6661, 0.6675, 0.0557], ["Ga", 0.8328, 0.9994, 0.0561], ["Ga", 0.6649, 0.1662, 0.0555], ["Ga", 0.8339, 0.4999, 0.0552], ["Ga", 0.9998, 0.8331, 0.056], ["Ga", 0.9962, 0.3321, 0.058], ["N", 0.0, 0.5, 0.0706], ["N", 0.1667, 0.8333, 0.0706], ["N", 0.0, 0.0, 0.0706], ["N", 0.1667, 0.3333, 0.0706], ["N", 0.3333, 0.6667, 0.0706], ["N", 0.3333, 0.1667, 0.0706], ["N", 0.5, 0.5, 0.0706], ["N", 0.6667, 0.8333, 0.0706], ["N", 0.5, 0.0, 0.0706], ["N", 0.6667, 0.3333, 0.0706], ["N", 0.8333, 0.6667, 0.0706], ["N", 0.8333, 0.1667, 0.0706], ["Ga", 0.0, 0.5, 0.1133], ["Ga", 0.1667, 0.8333, 0.1133], ["Ga", 0.0, 0.0, 0.1133], ["Ga", 0.1667, 0.3333, 0.1133], ["Ga", 0.3333, 0.6667, 0.1133], ["Ga", 0.3333, 0.1667, 0.1133], ["Ga", 0.5, 0.5, 0.1133], ["Ga", 0.6667, 0.8333, 0.1133], ["Ga", 0.5, 0.0, 0.1133], ["Ga", 0.6667, 0.3333, 0.1133], ["Ga", 0.8333, 0.6667, 0.1133], ["Ga", 0.8333, 0.1667, 0.1133], ["N", 0.1667, 0.6667, 0.1273], ["N", 0.3333, 1.0, 0.1273], ["N", 0.1667, 0.1667, 0.1273], ["N", 0.3333, 0.5, 0.1273], ["N", 0.5, 0.8333, 0.1273], ["N", 0.5, 0.3333, 0.1273], ["N", 0.6667, 0.6667, 0.1273], ["N", 0.8333, 1.0, 0.1273], ["N", 0.6667, 0.1667, 0.1273], ["N", 0.8333, 0.5, 0.1273], ["N", 0.0, 0.8333, 0.1273], ["N", 1.0, 0.3333, 0.1273], ["Ga", 0.1667, 0.6667, 0.17], ["Ga", 0.3333, 1.0, 0.17], ["Ga", 0.1667, 0.1667, 0.17], ["Ga", 0.3333, 0.5, 0.17], ["Ga", 0.5, 0.8333, 0.17], ["Ga", 0.5, 0.3333, 0.17], ["Ga", 0.6667, 0.6667, 0.17], ["Ga", 0.8333, 1.0, 0.17], ["Ga", 0.6667, 0.1667, 0.17], ["Ga", 0.8333, 0.5, 0.17], ["Ga", 0.0, 0.8333, 0.17], ["Ga", 1.0, 0.3333, 0.17], ["N", 0.0, 0.5, 0.1839], ["N", 0.1667, 0.8333, 0.1839], ["N", 0.0, 0.0, 0.1839], ["N", 0.1667, 0.3333, 0.1839], ["N", 0.3333, 0.6667, 0.1839], ["N", 0.3333, 0.1667, 0.1839], ["N", 0.5, 0.5, 0.1839], ["N", 0.6667, 0.8333, 0.1839], ["N", 0.5, 0.0, 0.1839], ["N", 0.6667, 0.3333, 0.1839], ["N", 0.8333, 0.6667, 0.1839], ["N", 0.8333, 0.1667, 0.1839], ["Ga", 0.0, 0.5, 0.2266], ["Ga", 0.1667, 0.8333, 0.2266], ["Ga", 0.0, 0.0, 0.2266], ["Ga", 0.1667, 0.3333, 0.2266], ["Ga", 0.3333, 0.6667, 0.2266], ["Ga", 0.3333, 0.1667, 0.2266], ["Ga", 0.5, 0.5, 0.2266], ["Ga", 0.6667, 0.8333, 0.2266], ["Ga", 0.5, 0.0, 0.2266], ["Ga", 0.6667, 0.3333, 0.2266], ["Ga", 0.8333, 0.6667, 0.2266], ["Ga", 0.8333, 0.1667, 0.2266], ["N", 0.1667, 0.6667, 0.2406], ["N", 0.3333, 1.0, 0.2406], ["N", 0.1667, 0.1667, 0.2406], ["N", 0.3333, 0.5, 0.2406], ["N", 0.5, 0.8333, 0.2406], ["N", 0.5, 0.3333, 0.2406], ["N", 0.6667, 0.6667, 0.2406], ["N", 0.8333, 1.0, 0.2406], ["N", 0.6667, 0.1667, 0.2406], ["N", 0.8333, 0.5, 0.2406], ["N", 0.0, 0.8333, 0.2406], ["N", 1.0, 0.3333, 0.2406], ["H", 0.3333, 1.0, 0.2628], ["H", 0.1667, 0.1667, 0.2628], ["H", 0.3333, 0.5, 0.2628], ["H", 0.5, 0.8333, 0.2628], ["H", 0.6667, 0.6667, 0.2628], ["H", 0.6667, 0.1667, 0.2628], ["H", 0.8333, 0.5, 0.2628], ["H", 0.0, 0.8333, 0.2628], ["H", 1.0, 0.3333, 0.2628], ["Ho", 0.3647, 0.8792, 0.6806], ["O", 0.8486, 0.1874, 0.8208], ["O", 0.3424, 0.6395, 0.9571], ["O", 0.2596, 0.7178, 0.8539], ["O", 0.6183, 0.6181, 0.7698], ["O", 0.4552, 0.471, 0.9593], ["O", 0.2161, 0.1671, 0.7082], ["Ho", 0.1216, 0.3843, 0.8085], ["Ho", 0.0921, 0.3958, 0.6795], ["Ho", 0.2775, 0.5736, 0.7442], ["Ho", 0.6742, 0.4961, 0.8645], ["O", 0.9216, 0.2235, 0.7079], ["Ho", 0.6924, 0.5244, 0.6774], ["O", 0.3218, 0.9538, 0.9095], ["O", 0.9861, 0.519, 0.8122], ["O", 0.9119, 0.6899, 0.8613], ["O", 0.982, 0.0058, 0.6501], ["Ho", 0.3827, 0.1612, 0.7363], ["O", 0.3047, 0.4731, 0.7026], ["Ho", 0.9027, 0.0468, 0.927], ["Ho", 0.9905, 0.9261, 0.8616], ["O", 0.4858, 0.5257, 0.8505], ["O", 0.6618, 0.8379, 0.6548], ["O", 0.4947, 0.3022, 0.8824], ["Ho", 0.0595, 0.1511, 0.7378], ["O", 0.8022, 0.6774, 0.9608], ["O", 0.5098, 0.0667, 0.7125], ["Ho", 0.6554, 0.4647, 0.7477], ["O", 0.3455, 0.6971, 0.6547], ["O", 0.0289, 0.5914, 0.9111], ["O", 0.3451, 0.5226, 0.9016], ["O", 0.0521, 0.4532, 0.9625], ["O", 0.5111, 0.5131, 0.6528], ["O", 0.1731, 0.8342, 0.6534], ["O", 0.695, 0.4924, 0.8165], ["O", 0.7482, 0.3438, 0.7652], ["O", 0.5101, 0.8121, 0.9057], ["Ho", 0.5493, 0.6657, 0.9327], ["Ho", 0.1448, 0.8432, 0.7572], ["Ho", 0.777, 0.3442, 0.8125], ["O", 0.1034, 0.3932, 0.8565], ["O", 0.5263, 0.3443, 0.7082], ["Ho", 0.5077, 0.3422, 0.932], ["O", 0.1789, 0.8611, 0.7091], ["Ho", 0.1239, 0.985, 0.678], ["O", 0.5315, 0.8387, 0.8278], ["O", 0.4458, 0.7813, 0.7148], ["O", 0.8745, 0.0236, 0.8759], ["O", 0.8704, 0.8693, 0.8191], ["Ho", 0.0367, 0.5695, 0.8618], ["Ho", 0.3536, 0.3256, 0.677], ["O", 0.4547, 0.3139, 0.7713], ["Ho", 0.8703, 0.3455, 0.9336], ["Ho", 0.7407, 0.9599, 0.8124], ["O", 0.8202, 0.4651, 0.7053], ["Ho", 0.2937, 0.3331, 0.8696], ["O", 0.293, 0.7593, 0.7651], ["O", 0.9923, 0.9092, 0.9102], ["O", 0.01, 0.2703, 0.9145], ["O", 0.0416, 0.0617, 0.9614], ["Ho", 0.4702, 0.4822, 0.8023], ["O", 0.1291, 0.8179, 0.9577], ["O", 0.8064, 0.1484, 0.9589], ["Ho", 0.9017, 0.6933, 0.8082], ["O", 0.2594, 0.294, 0.819], ["Ho", 0.833, 0.0137, 0.6761], ["O", 0.6692, 0.5752, 0.9089], ["Ho", 0.4942, 0.6686, 0.6821], ["O", 0.9265, 0.961, 0.7132], ["O", 0.6502, 0.3448, 0.6501], ["O", 0.1367, 0.854, 0.8067], ["Ho", 0.9015, 0.6924, 0.9219], ["O", 0.4261, 0.0523, 0.8276], ["Ho", 0.2531, 0.7531, 0.9323], ["O", 0.6859, 0.3433, 0.956], ["O", 0.1589, 0.0569, 0.7628], ["O", 0.3034, 0.1371, 0.6526], ["O", 0.024, 0.507, 0.6525], ["O", 0.8113, 0.3866, 0.8616], ["Ho", 0.0223, 0.649, 0.6835], ["O", 0.829, 0.1854, 0.6529], ["Ho", 0.1981, 0.0319, 0.9351], ["Ho", 0.667, 0.2089, 0.6786], ["O", 0.2147, 0.0866, 0.8575], ["O", 0.427, 0.9278, 0.9626], ["O", 0.5221, 0.0294, 0.6525], ["O", 0.9084, 0.7124, 0.7598], ["O", 0.3733, 0.1719, 0.962], ["Ho", 0.4004, 0.0842, 0.8717], ["O", 0.6631, 0.6552, 0.7095], ["O", 0.702, 0.9425, 0.7652], ["O", 0.8741, 0.6753, 0.6544], ["O", 0.3782, 0.0173, 0.7692], ["O", 0.1007, 0.5493, 0.7158], ["Ho", 0.332, 0.8333, 0.813], ["O", 0.3155, 0.5437, 0.7909], ["O", 0.2663, 0.2472, 0.9162], ["O", 0.0785, 0.3458, 0.7599], ["Ho", 0.917, 0.3778, 0.7376], ["Ho", 0.5052, 0.9358, 0.7489], ["Ho", 0.8868, 0.223, 0.8696], ["O", 0.7234, 0.1658, 0.9041], ["Ho", 0.7689, 0.7957, 0.7452], ["O", 0.1872, 0.3254, 0.6501], ["Ho", 0.5948, 0.9971, 0.9334], ["Ho", 0.4352, 0.6934, 0.8652], ["O", 0.6798, 0.8657, 0.9556], ["Ho", 0.2787, 0.1049, 0.805], ["Ho", 0.2157, 0.4039, 0.9365]]}, "definitions": "The barrier for holes is the channel's valence edge less the insulator's, and that for electrons is the insulator's conduction edge less the channel's. By our own rule, the glass's valence edge passes over one filled level for every 20 anions, which in oxides usually puts it 0.2 to 0.7 eV under the highest, and with nitrogen can put it further. Its conduction edge passes over up to as many empty levels that are spread over fewer than ten atoms.", "run_times": ["r²SCAN and HSE06 on the channel's crystal in our DFT code (4 atoms): 11 s on 16 vCPUs (Intel Xeon).", "melt, quench and vibrations of the glass with PET-MAD, 6 runs (95 atoms): 888 to 1,069 s each on 4 vCPUs (Intel Xeon).", "r²SCAN relaxation of the glass in our DFT code, 6 runs (95 atoms): 86 to 418 s each on 16 vCPUs (AMD EPYC).", "levels of the glass in our DFT code, once with HSE06 and twice with dielectric-dependent PBE0, 6 runs (95 atoms): 182 to 625 s each on 16 vCPUs (AMD EPYC, Intel Xeon).", "melt and quench of the insulator on the channel with PET-MAD, 10 runs (277 atoms): 748 to 1,591 s each on 16 vCPUs (AMD EPYC, Intel Xeon).", "r²SCAN relaxation of the stack in our DFT code, 10 runs (367 atoms): 427 to 1,681 s each on 16 vCPUs (Intel Xeon)."]}